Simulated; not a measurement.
{"formula": "NbMo14Cr", "space_group": "P4/mmm", "property": "electric field gradients and quadrupole couplings", "method": {"name": "r²SCAN", "program": "dft", "known_error": "In our tests on 74 crystals, 83 quadrupole couplings of various elements lay typically 10% from the measured ones, and within 25% four times in five, though small ones can be far off."}, "notes": ["The gradients are for atoms at rest. Vzz is the tensor's principal value of largest size. A coupling is the size of eQVzz/h, for the isotope's tabulated quadrupole moment Q (Stone, IAEA, INDC(NDS)-0833, 2021). A site's number counts its element's sites in the structure's order.", "The remaining notes are on the crystal's structure and ground state.", "r²SCAN puts the magnetic metals Cr, Fe and Co too low in energy beside many of their compounds, so one that has been made can seem unstable, most of all where that element is among its competing phases."], "caution": "Some of these results are doubtful; see the notes after them.", "structure": {"cell": {"a": 6.287, "c": 6.285}, "sites": [["Nb", "1a", 0, 0, 0], ["Mo", "1b", 0, 0, 0.5], ["Mo", "1d", 0.5, 0.5, 0.5], ["Mo", "2e", 0, 0.5, 0.5], ["Mo", "2f", 0, 0.5, 0], ["Mo", "8r", 0.2532, 0.2532, 0.2492], ["Cr", "1c", 0.5, 0.5, 0]], "relaxed_in": "r²SCAN", "starting_structure": "a calculated one from the Alexandria database"}, "values": {"sites": {"Nb": {"Vzz_1e21_V_per_m2": -0.39, "asymmetry": 0.0, "Vzz_axis": "along c", "isotope": "93Nb", "quadrupole_coupling_size_MHz": 3.05, "highest_NQR_line_MHz": 0.508}, "Mo1": {"Vzz_1e21_V_per_m2": -1.79, "asymmetry": 0.0, "isotope": "95Mo", "quadrupole_coupling_size_MHz": 0.951, "highest_NQR_line_MHz": 0.285}, "Mo2": {"Vzz_1e21_V_per_m2": 1.37, "asymmetry": 0.0, "isotope": "95Mo", "quadrupole_coupling_size_MHz": 0.731, "highest_NQR_line_MHz": 0.219}, "Mo3": {"Vzz_1e21_V_per_m2": null}, "Mo4": {"Vzz_1e21_V_per_m2": -2.64, "asymmetry": 0.9, "isotope": "95Mo", "quadrupole_coupling_size_MHz": 1.4, "highest_NQR_line_MHz": 0.378}, "Mo5": {"Vzz_1e21_V_per_m2": 0.99, "asymmetry": 0.05, "isotope": "95Mo", "quadrupole_coupling_size_MHz": 0.527, "highest_NQR_line_MHz": 0.158}, "Cr": {"Vzz_1e21_V_per_m2": null}}}, "ground_state": {"method": "r²SCAN", "program": "dft", "energy_above_hull_meV_per_atom": 42, "magnetic_order": "none"}, "notes_on_the_results": {"notes": ["In 10²¹ V/m², Vzz comes out as +0.58 (asymmetry 0.83) at Mo3 and +0.07 (asymmetry 0.00) at Cr. That isn't given as a value, since it changes much with the k-points.", "By Löwdin's projections, Nb's d orbitals hold 4.30 electrons, and dxy + dx²−y² − (dxz + dyz)/2 − dz² is 0.00, with z along the axis of Vzz. These counts move charge from anions to cations, so they compare only between sites with like neighbours, and to about 0.03 electron. A positive imbalance makes Vzz more positive, but uneven p orbitals, which aren't counted, often outweigh it.", "At Mo1, Mo2, Mo4 and Mo5, a coarser mesh of k-points may change the gradient by up to a quarter, or by 0.04 × 10²¹ V/m² where it is small.", "Where the asymmetry is near 1, Vzz's sign and axis say little."]}, "run_times": {"this_property": ["r²SCAN single point with electric field gradients (16 atoms, 686 k-points): 9 s on 16 vCPUs (AMD EPYC).", "r²SCAN single point with electric field gradients (16 atoms, 360 k-points): 35 s on 4 vCPUs (Intel Xeon).", "r²SCAN single point (16 atoms, 864 k-points): 20 s on 16 vCPUs (AMD EPYC).", "Together these used 10 vCPU-minutes."]}}